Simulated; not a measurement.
{"property": "capture of carriers at a defect's level", "host": "Hf₀.₅Zr₀.₅O₂ in hafnia's polar orthorhombic form, with Hf and Zr in alternate (001) planes", "formula": "HfZrO4", "space_group": "Pc", "defect": "F on a site of O next to Sr on a site of Hf", "symbol": "F_O–Sr_Hf", "level": "(-2/-3)", "lies_on": "site 1 of O's 4 kinds (1 Hf and 2 Zr at a mean 2.11 Å in the crystal)", "series": ["Capture at the levels of F_O–Sr_Hf in Hf₀.₅Zr₀.₅O₂ in hafnia's polar orthorhombic form, with Hf and Zr in alternate (001) planes", "Capture at the (-2/-3) level of F_O in Hf₀.₅Zr₀.₅O₂ in hafnia's polar orthorhombic form, with Hf and Zr in alternate (001) planes, alone and with a neighbouring defect", "Capture at the (-2/-3) level of Sr_Hf in Hf₀.₅Zr₀.₅O₂ in hafnia's polar orthorhombic form, with Hf and Zr in alternate (001) planes, alone and with a neighbouring defect"], "method": "Every value is calculated by DFT, and not measured, in our plane-wave PAW DFT code. Each is under its method's name: the screened hybrid HSE06; DD-r²SCAN, which is r²SCAN with a share of 1/ε∞ = 0.205 of unscreened exact exchange; the middle-range hybrid HISS; or plain r²SCAN, whose gap is too narrow. The cell has 144 sites, on r²SCAN's lattice, with one mean-value k-point and smooth cutoffs centred on 510 eV (HSE06 and HISS) and 570 eV (DD-r²SCAN and r²SCAN). Each charge's start came from a search of many sites, shapes and spins in r²SCAN and HSE06, on an earlier build. HSE06 relaxed those starts. To find two states that a downhill path joins, one charge's structure is then given the other charge and relaxed. Each method relaxed both states at those spins, and followed each along the line through the minima, with closed shells kept unpolarised. Lower electronic states were searched for at both minima's structures, and not at the other points. The points take a looser SCF tolerance than the default, which moved a test's energy by under 0.2 meV. Where the carrier leaves its orbital on the defect, the difference of the two curves is extended as a straight line. Levels have Kumagai and Oba's correction (Phys. Rev. B 89, 195205), and count from that method's own band edges. The ions beyond the cell are added, as a second vibration that a point charge displaces, to the relaxation energies, Huang–Rhys factors, light, barriers and cross-sections. Cross-sections follow Alkauskas, Yan and Van de Walle (Phys. Rev. B 90, 075202), on each method's anharmonic curves. All take HSE06's electron–phonon coupling with the bands within 26 meV of the edge, uncorrected for the cell's charge, and a point charge's Sommerfeld factor at HSE06's harmonic mean mass. That analysis is by our own code. There is no spin–orbit coupling, dispersion term, vibrational entropy or narrowing of the gap by vibrations.", "lab_check": {"result": "This kind missed most of the marks that were set before it was compared with measurements. Only its levels passed. The figures are HSE06's, mostly for Si, Ge and GaN, and no gate oxide or silicon nitride was checked.", "levels": "Passed in HSE06 and DD-r²SCAN, and missed in the other two. 55 of 57 were found, and missed by 0.13 eV on average (10% of the gap), and by up to 0.67. DD-r²SCAN's missed by 0.13, HISS's by 0.18 and r²SCAN's by 0.28. Differences within a host missed by 0.14 eV, which is 90% of their mean size, though those over 0.2 eV had the right sign in 93% of pairs. The only three in oxides (Ga₂O₃ and ZnO) were all about 0.4 eV too shallow (34 to 71% of their depth). HSE06's gaps of GaN and AlN are 8% too narrow, and the other hybrids' 5 to 16% too wide. Oxides' gaps may be further off.", "relaxation_energies": "Missed. 20 were too large by 0.17 eV on average (53% of the measured mean), as an offset and not a factor, and the other hybrids' were larger still. In GaN about 0.07 eV of that comes from how the measured ones are defined. Changes within a host were good to 28%, and those over 0.1 eV had the right sign in 96% of pairs. Ten phonon energies were 37% too low, largely as they leave out the ions beyond the cell.", "light": "Missed. All 16 energies were too low, by 0.45 eV on average (17%; DD-r²SCAN's missed by 12% and HISS's by 11%) and by up to 1.3 in ZnO, though changes over 0.2 eV within a host all had the right sign. Ten widths in GaN were within 11% on average, but their order was unreliable.", "cross_sections": "Missed badly. 30 of 44 got a value. The 16 that release under three times their relaxation energy were off by a median factor of 10, and by up to 10⁵. The other 14 were off by a median factor of about 6,000, and by up to 10¹⁰ or more, nearly all too low, as were all 7 at attractive centres.", "barriers": "Missed. The cross-sections' own had a value for only 11, which missed by 0.02 eV on average, or as much as their size. Of the 16 classical barriers on the curves, 8 were under 0.1 eV, and the rest were 0.12 to 2.3 eV. So a high barrier or a small cross-section here doesn't show that the real capture is slow."}, "known_error": "A random sample, of 69 levels of 25 defects, was repeated in HSE06 in a cell about twice as large, at one k-point. In gaps over 2 eV the levels moved by 0.3% of the gap on average, the relaxation energies by 1.5% of their mean and the barriers by 5% of theirs. In narrower gaps those were 1.3%, 7% and 27%, the last mostly in a few cases. Cross-sections typically moved under twofold, but at worst by over 10⁵ (in Ge). By the later, fuller set of those repeats, about one in nine distances between the minima, and one in seven Huang–Rhys factors, moved by 10% or more. Searching 26 crossings in all coordinates changed their barriers by about 20% of their mean, and lowered 5 by over 0.1 eV. In a small cell, VASP's HSE06 repeated 172 sums of the two relaxation energies to 0.3% of their mean in the wider gaps, and to 0.5% in the narrower. In one more it ended in another electronic state, and was 55% higher. A barrier that rests on an extended curve is rough. Searching 61 defects again, with three times the random moves, found a lower state at 7 of their 183 stable charges (4%).", "definitions": "Q is the mass-weighted distance along the straight line from the higher charge's minimum (x = 0) to the lower's (x = 1). A charge's relaxation energy is its energy at the other's structure above its own minimum. Its phonon energy is from the cell's curvature along Q about that minimum, and its Huang–Rhys factor counts the phonons in its relaxation. A barrier on the curves is the least classical energy at which the two states meet, with the carrier at its band's edge. Tunnelling or a crossing off the line can make a real activation energy far lower, and a repulsive centre's field adds to it. Marcus's is (released − λ)²/4λ, for the mean relaxation energy λ, where the two are within twofold. A capture is inverted if it releases more than the final charge's relaxation energy. Light's energies are vertical ones, between the level and that band's edge. They're given where they lie in the gap and both charges keep the carrier on the defect, and don't show that it glows. A width is at half height, for a Gaussian. It takes one vibration along the line for all those in the cell, and so is narrower than they would give wherever soft and stiff ones both take part. A cross-section is for direct capture by many phonons alone, into one final structure, and is the coefficient over √(3kT/m), with the density-of-states mass. It leaves out capture through excited or hydrogen-like states, other vibrations, Auger capture and light, so a real one can be far larger. The carrier is taken to be in its band, though many oxides trap holes by themselves. A host's atom between the sites, with an empty site beside it, has sometimes just swung aside by about 1 Å, with its bonds whole. A small v is a vacancy.", "notes_with_values_in_HSE06_unless_they_name_another_method": ["In this host HSE06 traps a hole with no defect, about 0.35 eV from its band's edge. So a defect binds one only by as much as its level is deeper than that.", "Some of these results are doubtful; see the notes after them."], "band_gap_eV": {"HSE06": 5.62, "DD-r²SCAN": 6.33, "HISS": 6.49, "r²SCAN": 4.47}, "level_above_valence_band_eV": {"HSE06": 5.44, "DD-r²SCAN": 5.9, "HISS": 6.25, "r²SCAN": 4.61}, "distance_between_the_minima_u½Å": {"HSE06": 2.64, "DD-r²SCAN": 2.71, "HISS": 3.22, "r²SCAN": 2.63}, "longest_move_of_an_atom_Å": {"HSE06": 0.17, "DD-r²SCAN": 0.16, "HISS": 0.19, "r²SCAN": 0.2}, "part_of_each_relaxation_energy_from_ions_beyond_the_cell_eV": 0.29, "states": [{"charge": -2, "net_spin_μB": 1, "structure_in_HSE06": "One F lies 0.34 Å from a 3-fold site of O, with 2 Zr at 2.15 to 2.17 Å, 1 Sr at 2.42 Å and 5 O at 2.59 to 2.77 Å. One Sr lies on a 7-fold site of Hf, with 7 O at 2.25 to 2.91 Å and 1 F at 2.42 Å. Those two atoms are 2.42 Å apart.", "relaxation_energy_eV": {"HSE06": 0.98, "DD-r²SCAN": 1.01, "HISS": 1.1, "r²SCAN": 0.88}, "phonon_energy_meV": {"HSE06": 26, "DD-r²SCAN": 26, "HISS": 23, "r²SCAN": 23}, "Huang_Rhys_factor": {"HSE06": 30.0, "DD-r²SCAN": 32.0, "HISS": 39.0, "r²SCAN": 29.0}}, {"charge": -3, "net_spin_μB": 0, "structure_in_HSE06": "One F lies 0.38 Å from a 3-fold site of O, with 2 Zr at 2.17 to 2.18 Å, 1 Sr at 2.43 Å and 5 O at 2.59 to 2.77 Å. One Sr lies on a 7-fold site of Hf, with 7 O at 2.26 to 2.71 Å and 1 F at 2.43 Å. Those two atoms are 2.43 Å apart.", "relaxation_is_a_rough_one_from_an_extended_curve_in": "r²SCAN", "relaxation_energy_eV": {"HSE06": 0.8, "DD-r²SCAN": 0.88, "HISS": 1.07, "r²SCAN": 0.62}, "phonon_energy_meV": {"HSE06": 30, "DD-r²SCAN": 31, "HISS": 31, "r²SCAN": 27}, "Huang_Rhys_factor": {"HSE06": 21.0, "DD-r²SCAN": 23.0, "HISS": 28.0, "r²SCAN": 16.0}}], "electron_capture": {"reaction": "F_O–Sr_Hf(-2) + e⁻ → F_O–Sr_Hf(-3)", "centre": "repulsive", "energy_released_eV": {"HSE06": 0.18, "DD-r²SCAN": 0.44, "HISS": 0.24, "r²SCAN": -0.15}, "barrier_on_the_curves_eV": {"DD-r²SCAN": 0.07}, "Marcus's_barrier_eV": {"HSE06": 0.14, "DD-r²SCAN": 0.07, "HISS": 0.16, "r²SCAN": 0.27}, "absorbed_light_that_frees_the_carrier_eV": {"HSE06": 1.15, "DD-r²SCAN": 1.44, "HISS": 1.34, "r²SCAN": 0.73}, "direct_multiphonon_cross_section_at_300_K_cm²": {"HSE06": 1.3e-20, "DD-r²SCAN": 3.5e-19, "HISS": 4.9e-21, "r²SCAN": 3.6e-23}, "its_range_among_the_hybrids_in_decades": 1.9, "in_HSE06": {"coupling_eV_per_u½Å": 0.024, "coupling_taken_at": "F_O–Sr_Hf(-3)", "Sommerfeld_factor_at_300_K": 0.0004, "coefficient_at_300_K_cm³_per_s": 1.1e-13, "cross_section_cm²": {"150 K": 8.2e-23, "450 K": 1.4e-19}, "its_activation_energy_near_300_K_eV": 0.17}}, "hole_capture": {"reaction": "F_O–Sr_Hf(-3) + h⁺ → F_O–Sr_Hf(-2)", "centre": "attractive", "energy_released_eV": {"HSE06": 5.44, "DD-r²SCAN": 5.9, "HISS": 6.25, "r²SCAN": 4.61}, "barrier_on_the_curves_eV": {"HSE06": "over 2.5", "DD-r²SCAN": "over 2.5", "HISS": "over 2.5", "r²SCAN": "over 2.5"}, "Marcus's_barrier_eV": {"HSE06": "over 2.5", "DD-r²SCAN": "over 2.5", "HISS": "over 2.5", "r²SCAN": "over 2.5"}, "emitted_light_eV": {"HSE06": 4.47, "DD-r²SCAN": 4.89, "HISS": 5.15, "r²SCAN": 3.74}, "its_width_at_0_K_eV": {"HSE06": 0.5, "DD-r²SCAN": 0.51, "HISS": 0.51, "r²SCAN": 0.48}, "doubts_on_the_cross_section": "In HSE06 the capture releases over three times its relaxation energy, where one vibration gives far too little, and other routes usually take over. An attractive centre often captures much faster through its hydrogen-like states.", "direct_multiphonon_cross_section_at_300_K_cm²": {"HSE06": "under 1e-24", "DD-r²SCAN": "under 1e-24", "HISS": "under 1e-24", "r²SCAN": "under 1e-24"}, "in_HSE06": {"coupling_eV_per_u½Å": 0.011, "coupling_taken_at": "F_O–Sr_Hf(-3)", "Sommerfeld_factor_at_300_K": 27.0}}, "agreement_between_methods": {"the_level_lies": {"in the gap's upper half": "HSE06, DD-r²SCAN and HISS", "outside the gap": "r²SCAN"}, "the_lower_barrier_on_the_curves_is": {"the electron's": "HSE06, DD-r²SCAN, HISS and r²SCAN"}, "the_electron's_capture_is": {"not inverted": "HSE06, DD-r²SCAN, HISS and r²SCAN"}, "the_hole's_capture_is": {"inverted": "HSE06, DD-r²SCAN, HISS and r²SCAN"}, "range_of_λ_among_the_hybrids_as_percent_of_its_mean": 20}, "atoms_in_HSE06": {"orbital_that_takes_the_carrier": "By Löwdin's projections at x = 0.5 and one k-point, which can make like atoms differ, it has 36% on Zr1 (mostly d), 18% on Hf1 (mostly d) and 18% on Zr3 (mostly d), and 27% on the half of the atoms that is furthest from the defect.", "bonds_and_near_distances_that_change_most_Å_from_-2_to_-3": ["O9–Sr1 2.906 → 2.707", "O10–Zr1 2.402 → 2.582", "Hf1–O13 2.149 → 2.243", "O12–Hf2 2.135 → 2.054", "Zr3–O14 2.072 → 2.137", "O11–Zr1 2.162 → 2.222"], "columns": "atom | place at x = 0, in Å from the defect's middle | move to x = 1, in Å | moments at x = 0 and 1, in μB | Bader charges likewise", "nearest_atoms": ["F1 | 0.32 0.47 1.06 | 0.00 0.02 0.04 | 0.01 0.00 | -0.83 -0.83", "Sr1 | -0.32 -0.47 -1.06 | -0.01 0.03 0.02 | 0.00 0.00 | 1.60 1.60", "Zr1 | -0.74 2.27 1.57 | -0.12 -0.02 0.05 | 0.45 0.00 | 2.41 2.17", "Zr2 | 2.16 -0.60 1.52 | 0.00 0.01 0.00 | 0.00 0.00 | 2.73 2.72", "O1 | -1.25 1.35 -2.01 | -0.05 -0.04 -0.08 | 0.00 0.00 | -1.35 -1.35", "O2 | -1.73 -1.70 0.30 | 0.00 -0.01 0.01 | 0.00 0.00 | -1.37 -1.36", "O3 | 1.64 0.57 -1.95 | 0.00 0.00 0.01 | 0.00 0.00 | -1.36 -1.37", "O4 | -1.95 -1.68 -2.43 | 0.00 0.01 0.01 | 0.00 0.00 | -1.37 -1.38", "O5 | 0.96 -2.05 -2.43 | -0.01 0.01 0.01 | 0.00 0.00 | -1.39 -1.39", "O6 | 1.12 -1.93 0.30 | 0.00 0.01 0.00 | 0.00 0.00 | -1.38 -1.38", "O7 | 1.54 0.43 3.35 | 0.02 -0.01 0.02 | 0.00 0.00 | -1.38 -1.38", "O8 | 2.88 1.12 0.70 | 0.00 0.00 0.00 | 0.00 0.00 | -1.38 -1.38", "O9 | -2.24 1.01 0.54 | 0.08 -0.08 -0.13 | 0.04 0.00 | -1.39 -1.40", "O10 | 0.99 3.14 0.15 | 0.04 0.03 -0.03 | 0.01 0.00 | -1.40 -1.39", "O11 | 0.83 3.16 2.75 | 0.01 -0.02 -0.01 | 0.01 0.00 | -1.40 -1.40", "O12 | -1.77 3.69 2.84 | 0.07 0.11 0.03 | 0.05 0.00 | -1.42 -1.41", "Hf1 | -2.86 2.18 3.99 | 0.00 0.03 -0.08 | 0.11 0.00 | 2.70 2.49", "Hf2 | -0.21 4.54 4.03 | 0.03 0.01 0.01 | 0.02 0.00 | 2.76 2.75", "Zr3 | -3.20 4.48 1.46 | 0.01 -0.08 0.03 | 0.12 0.00 | 2.67 2.53", "O13 | -2.35 1.16 5.81 | 0.01 -0.01 0.01 | 0.00 0.00 | -1.37 -1.36", "O14 | -2.33 6.22 0.74 | 0.02 -0.02 0.01 | 0.00 0.00 | -1.38 -1.38"]}, "curves_in_HSE06": {"columns": "x | Q in u½Å | the cell's energy in eV above its own minimum, of F_O–Sr_Hf(-2) | of F_O–Sr_Hf(-3). Brackets mark a point that the curve leaves out, as one charge's electrons are changing their state there or before it, and a dash one that wasn't obtained.", "points": ["-2.20 | -5.81 | 2.702 | –", "-1.68 | -4.45 | 1.424 | –", "-1.08 | -2.84 | 0.589 | (1.060)", "-0.48 | -1.26 | 0.121 | (0.767)", "0.00 | 0.00 | 0.000 | 0.518", "0.25 | 0.66 | 0.038 | 0.336", "0.50 | 1.32 | 0.158 | 0.166", "0.75 | 1.98 | 0.372 | 0.045", "1.00 | 2.64 | 0.689 | 0.000", "1.45 | 3.83 | 1.549 | 0.169", "1.84 | 4.85 | 2.604 | 0.620", "2.23 | 5.89 | 4.009 | 1.415", "2.63 | 6.95 | 5.807 | 2.613"]}, "host_crystal": {"primitive_cell_Å": ["0.0000 5.0511 0.0000", "-0.0077 0.0000 5.0781", "5.2654 0.0000 -0.0080"], "supercell_matrix": [[-2, 1, -1], [1, -2, -1], [-1, -2, 1]], "nearest_image_Å": 12.5, "means_over_directions_in_r²SCAN": {"optical_permittivity": 4.88, "static_permittivity": 23.6, "mean_longitudinal_optical_phonon_meV": 83}, "masses_of_one_band_and_valley_in_HSE06": {"electron": {"density_of_states": 1.8, "harmonic_mean": 1.8}, "hole": {"density_of_states": 2.5, "harmonic_mean": 1.7}}}, "notes_on_the_results": {"notes_with_values_in_HSE06_unless_they_name_another_method": ["F_O–Sr_Hf(-2) is never the lowest charge (a negative U), by at least 0.05 eV: -1 and -3 are equal at 5.48 eV from the valence band's edge, though their lowest states and its own aren't all on one kind of site.", "At the other charge's structure F_O–Sr_Hf(-3) has a lower electronic state than the one whose values are given: by 0.12 eV in HSE06 (net spin 2 μB), 0.17 eV in DD-r²SCAN (net spin 2 μB) and 0.31 eV in HISS (net spin 2 μB).", "When the lowest F_O–Sr_Hf(-3) was given a hole, it relaxed to a state 0.10 eV above the lowest F_O–Sr_Hf(-2), which lies on site 1 of O's 4 kinds (1 Hf and 2 Zr at a mean 2.11 Å in the crystal).", "In r²SCAN the level lies outside the gap, so one of the two charges would give up its carrier to a band.", "With no defect, this host traps electrons in HSE06, and this level is little deeper than that, if at all. "]}, "run_times": ["HSE06 relaxation and search for lower electronic states in our DFT code, 4 runs (144 atoms): 39 to 61 s each on one H100.", "HSE06 in our DFT code: both charges' relaxations, the points of both curves, and the searches for lower electronic states (144 atoms): 264 s on one H100.", "HSE06 relaxation of the perfect supercell, and band edges in the primitive cell, in our DFT code (144 atoms): 24 s on one H200.", "HSE06 electron–phonon couplings with the band edges in our DFT code (144 atoms): 74 s on one H100.", "DD-r²SCAN in our DFT code: both charges' relaxations, the points of both curves, and the searches for lower electronic states (144 atoms): 406 s on one H100.", "DD-r²SCAN relaxation of the perfect supercell, and band edges in the primitive cell, in our DFT code (144 atoms): 31 s on one H200.", "HISS in our DFT code: both charges' relaxations, the points of both curves, and the searches for lower electronic states (144 atoms): 366 s on one H100.", "HISS relaxation of the perfect supercell, and band edges in the primitive cell, in our DFT code (144 atoms): 34 s on one H200.", "r²SCAN in our DFT code: both charges' relaxations, the points of both curves, and the searches for lower electronic states (144 atoms): 1,971 s on 32 vCPUs (AMD EPYC 9755).", "r²SCAN relaxation of the perfect supercell, and band edges in the primitive cell, in our DFT code (144 atoms): 30 s on 32 vCPUs (AMD EPYC)."]}